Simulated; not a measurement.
{"formula": "HfTeS", "space_group": "C2/m", "property": "orbital make-up of the electronic states", "method": {"name": "r²SCAN+rVV10, with Löwdin's projections of the states", "program": "our DFT code", "known_error": "In our tests on 61 crystals, our DFT code and VASP agreed within 0.05 eV on a centre and 1 point on a share nine times in ten, but another choice of orbitals often changes a share by 10 to 60% of itself, and typically moves a centre by 0.1 eV, or by 0.3 for an early metal's d and 0.7 for a metal's p."}, "notes": ["Our DFT code projects the states on free atoms' orbitals, made orthogonal by Löwdin's method, and our own script averages over energy, so counts and shares are approximate.", "A shell's centre is the mean energy of the middle 80% of its filled states, over all its element's atoms, and its marks are the means around their 10% and 90% points. Its count includes its share of the bonds, so a formally empty shell has one too.", "Energies are from the Fermi level, and states are counted down to −17 eV. A shell may have gaps between its marks, so its centre is a mean and needn't be a level. Weight in a distant band can pull a mark far out, and the centre too.", "Densities of states are of both spins, and are converged to about 5%, except beside narrow peaks and in dips. Those at the Fermi level are averaged over about 0.1 eV, so beside a steep edge they take in its tail.", "The rest of the states lies in shells that aren't named, such as most elements' outer s, or in no orbital, as between the atoms. Most metals' empty p shells aren't projected on, so their neighbours' counts and shares take in part of that weight.", "These states are calculated without spin–orbit coupling, which would split Hf 5d and Te 5p."], "caution": "The crystal's structure or ground state is in some doubt; see the notes after the results.", "structure": {"cell": {"a": 13.658, "b": 3.761, "c": 6.542, "beta": 91.89}, "sites": [["Hf", "2a", 0, 0, 0], ["Hf", "2d", 0, 0.5, 0.5], ["Te", "4i", 0.1376, 0, 0.3436], ["S", "4i", 0.4023, 0, 0.1625]], "relaxed_in": "r²SCAN+rVV10", "starting_structure": "a calculated one from the Alexandria database"}, "values": {"filled_shells": {"Hf 5d": {"electrons_per_atom": 2.7, "centre_eV": null, "lower_mark_eV": null, "upper_mark_eV": -1.8}, "Te 5s": {"electrons_per_atom": 1.8, "centre_eV": -11.22, "lower_mark_eV": -11.7, "upper_mark_eV": -7.6}, "Te 5p": {"electrons_per_atom": 4.3, "centre_eV": -2.69, "lower_mark_eV": -4.7, "upper_mark_eV": -1.2}, "S 3p": {"electrons_per_atom": 4.6, "centre_eV": -3.76, "lower_mark_eV": -5.2, "upper_mark_eV": -2.0}}, "states_at_the_fermi_level_per_eV_per_atom": 0.093, "mean_states_per_eV_per_atom_in_ranges_from_the_fermi_level": {"−1.5 to 0 eV": 0.25, "−0.3 to 0 eV": 0.052, "0 to 0.3 eV": 0.17, "0 to 1.5 eV": 0.43}, "shares_at_the_fermi_level_percent": {"Hf 5d": 64, "Te 5p": 25, "S 3p": 4, "Te 5s": 1, "the rest": 5}, "states_at_the_fermi_level_per_eV_per_atom_of_its_element": {"Hf 5d": 0.18, "Te 5s": 0.004, "Te 5p": 0.069, "S 3p": 0.012}}, "ground_state": {"method": "r²SCAN+rVV10", "program": "our DFT code", "energy_above_hull_meV_per_atom": 36, "magnetic_order": "none"}, "notes_on_the_results": {"notes": ["Part of Hf 5d lies far down, among the s bands, which pull its lower mark down to −10.6 eV, and can pull its centre too, which comes out at −4.04 eV, so neither is given as a value.", "Within 1.5 eV of the Fermi level the density of states, per eV and atom and averaged over about 0.1 eV, is highest (0.77) at the lower end of that range. Within 1.5 eV of the Fermi level it is lowest (0.049) at −0.15 eV.", "The remaining notes are on the crystal's structure and ground state.", "Another structure of this formula, one from the Materials Project in space group P3m1, lies 16 meV per atom below the crystal."]}, "run_times": {"this_property": ["Our DFT code, r²SCAN+rVV10 single point with density of states (6 atoms, 600 k-points, 3,240-point k-mesh for the density of states): 33 s on 16 vCPUs (AMD EPYC)."]}}